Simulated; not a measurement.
{"formula": "Al2B12H12", "space_group": "Fm-3", "property": "band gap", "method": {"name": "HSE06, without phonons or spin–orbit coupling, but for the values that name the coupling", "program": "dft", "known_error": "In our tests on crystals of molecules or rare-gas atoms, HSE06's gap was 2 to 4.6 eV narrower than our G₀W₀'s and 3.8 narrower than one measured band gap, though 0.3 above one edge of absorption."}, "values": {"band_gap_eV": 4.12, "gap_type": "indirect", "valence_top_at": "Γ", "conduction_bottom_at": "X", "least_direct_gap_eV": 4.35, "least_direct_gap_at": "X", "band_gap_with_spin_orbit_eV": 4.12}, "structure": {"cell": {"a": 10.459}, "sites": [["Al", "8c", 0.25, 0.25, 0.25], ["B", "48h", 0, 0.0842, 0.1376], ["H", "48h", 0, 0.1427, 0.2364]], "relaxed_in": "r²SCAN", "starting_structure": "a guess, made by putting other elements into another crystal's structure, and relaxing or resizing it with learned potentials"}, "ground_state": {"method": "r²SCAN", "program": "dft", "energy_above_hull_meV_per_atom": 59, "band_gap_eV": 3.54, "magnetic_order": "none"}, "notes_on_the_results": {"notes": ["Spin–orbit coupling doesn't change the gap in r²SCAN on this structure, and so is taken not to change HSE06's."]}, "run_times": {"this_property": ["HSE06 single point with band energies (26 atoms, 16 k-points, bands at 1 k-point): 11 s on 16 vCPUs (Intel Xeon).", "r²SCAN+SOC single point with band energies (26 atoms, 3×3×3 k-mesh, with a search for the band edges over many further k-points): 6 s on 16 vCPUs (Intel Xeon).", "Together these used 4.5 vCPU-minutes.", "Of these, the runs added for a study of the band edges with spin–orbit coupling (methods run: r²SCAN+SOC) used 96 vCPU-seconds.", "A calculation may also rest on runs that weren't added for it."]}}